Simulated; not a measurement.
{"material": "amorphous Zr₃₅Si₃₃Ti₃₂ oxide", "family": "amorphous high-κ oxides", "design": {"base": "Ti", "second": "Zr", "second_percent": 35, "third": "Si", "third_percent": 33, "fourth": null, "fourth_percent": 0, "nitrogen": 0}, "nominal_atomic_percent": {"O": 66.67, "Si": 11.0, "Ti": 10.67, "Zr": 11.67}, "method": "One cell of this glass, which learned potentials quenched from the melt and DFT then relaxed. One cell's values scatter about the glass's. Springs kept the hot anions from pairing. So fast a quench leaves more disorder than a real glass has, and the composition may really crystallise or unmix. VASP then calculated the cells in r²SCAN+rVV10 at one k-point, without spin. A cell counts as relaxed if no force is over 0.15 eV/Å. A learned potential proposes how the ions follow a strain or a field, and directions in which it slides are pinned. That can leave one cell's modulus a fifth too high. The moduli are Voigt's averages, an upper bound. Neighbours are counted within 1.32 times the cation's usual distance to its three nearest anions, and their means are over the cations. The mean bond length averages each kind of bond's median. The formation energy is from the elements' crystals and molecules, whose runs had their own cutoff and k-meshes, with no correction. The electrons' responses are plain r²SCAN's. The spectrum is of independent electrons on a finer mesh, with the empty bands raised by HSE06's shift. Tauc's line is fitted where α is 30,000 to 200,000 per cm, and no gap is given where it ends well below the cells' lowest transitions. The index is at 633 nm, from ε∞ in a finite field, with that spectrum's dispersion.", "check_against_measurements": {"summary": "Against measurements on dense films and bulk glasses of oxides and oxynitrides, this method's mean error, and its root-mean-square error in a change, were: density 1% low and 5% (45 cases); Young's modulus 18% low and 21% (29 cases); index 1% high and 3% (34 cases); dielectric constant κ 3% low and 37% (76 cases); Tauc gap 13% low and 23% (31 cases, and 1 with no value). Over amorphous materials of all sorts, they were 1% high and 2% for 50 bond lengths, and 1% high and 13% for 53 coordination numbers. No formation energy or thermal conductivity was compared.", "properties": {"density": {"bar": "met", "least_change_taken_as_resolved": "12%"}, "Young's modulus": {"bar": "missed, with an error in a change of 21% (23% among films), against a bar of 11% and 64% for predicting no change", "least_change_taken_as_resolved": "26%"}, "refractive index": {"bar": "missed, with an error in a change of 4.1% among films, against a bar of 3.5% and 19% for predicting no change", "least_change_taken_as_resolved": "7%"}, "dielectric constant κ": {"bar": "missed, with an error in a change of 37% (45% among films), against a bar of 15% and 90% for predicting no change", "least_change_taken_as_resolved": "57%"}, "Tauc gap": {"bar": "missed, with an error in a change of 23%, against a bar of 9% and 39% for predicting no change", "least_change_taken_as_resolved": "26%"}, "mean bond length": {"bar": "missed, with an error in a change of 2.7% among films, against a bar of 2% and 22% for predicting no change", "least_change_taken_as_resolved": "4%"}, "mean coordination number": {"bar": "missed, with an error in a change of 13% (15% among films), against a bar of 10% and 69% for predicting no change", "least_change_taken_as_resolved": "17%"}}}, "known_limit": "In the comparison with measurements, five of nine films with much La or Zr had a calculated κ of 1.6 to 1.8 times the measured one, though two of LaLuO₃ had a third too little. So a rise in κ that comes from adding either may not be real.", "atoms_in_the_cell": {"O": 68, "Si": 11, "Ti": 11, "Zr": 12}, "density_g_per_cm3": 3.894, "youngs_modulus_gpa": 85.046, "mean_coordination": 5.206, "mean_bond_length_angstrom": 1.93, "formation_energy_ev_per_atom": -3.282, "static_dielectric_constant": 14.065, "refractive_index": 1.993, "tauc_gap_ev": 4.591, "bulk_modulus_gpa": 78.39, "shear_modulus_gpa": 32.234, "electronic_dielectric_constant": 3.83, "hse06_gap_between_levels_at_gamma_ev": 4.543, "failures": [], "structure_from_the_learned_potential": {"cubic_cell_side_angstrom": 10.874, "positions_angstrom": {"O": [[6.177, 1.865, 0.989], [0.55, 3.802, 6.515], [7.223, 4.492, 7.51], [7.344, 1.511, 5.492], [4.609, 3.13, 3.217], [1.242, 1.063, 0.409], [1.897, 7.825, 2.098], [2.908, 10.486, 1.671], [6.433, 9.919, 5.927], [2.709, 1.302, 3.787], [4.346, 6.401, 4.843], [5.46, 0.507, 3.583], [9.081, 1.408, 9.789], [6.447, 7.487, 5.773], [4.892, 8.511, 3.174], [9.526, 2.133, 7.171], [2.515, 3.295, 8.216], [6.551, 7.134, 10.814], [7.842, 0.276, 2.171], [5.05, 6.134, 8.5], [1.981, 9.664, 8.076], [9.881, 5.016, 2.993], [7.272, 2.805, 3.157], [9.233, 3.364, 4.985], [6.393, 6.237, 2.435], [8.642, 10.653, 7.785], [2.502, 6.23, 7.378], [1.774, 9.705, 3.984], [4.676, 9.878, 10.438], [0.759, 6.811, 10.268], [4.901, 8.727, 7.778], [7.427, 3.665, 10.095], [4.199, 4.596, 6.54], [2.5, 1.198, 6.806], [9.688, 6.169, 5.561], [8.755, 10.024, 4.949], [8.498, 8.526, 1.203], [0.072, 3.98, 10.721], [9.479, 4.127, 8.811], [3.249, 1.193, 9.481], [1.811, 5.124, 1.932], [2.788, 8.173, 9.911], [7.014, 5.084, 4.803], [8.865, 2.603, 1.304], [10.607, 8.03, 3.803], [0.079, 9.749, 1.985], [2.468, 3.937, 4.541], [0.267, 0.595, 6.08], [7.576, 8.317, 3.91], [8.956, 6.419, 10.472], [4.958, 0.44, 7.54], [8.49, 8.328, 6.836], [0.742, 2.807, 2.743], [7.12, 1.934, 8.182], [10.36, 8.805, 8.725], [3.817, 9.892, 5.611], [4.315, 6.981, 0.717], [5.052, 3.358, 8.674], [2.778, 4.977, 10.078], [5.425, 4.658, 0.656], [4.49, 2.306, 5.521], [7.86, 8.677, 9.417], [0.607, 1.826, 8.92], [1.26, 6.092, 4.658], [10.126, 0.709, 3.434], [10.664, 6.122, 8.007], [0.752, 8.162, 6.221], [3.311, 2.697, 0.762]], "Si": [[8.886, 9.098, 8.198], [8.103, 7.753, 10.754], [7.56, 1.813, 1.83], [8.598, 1.308, 8.25], [5.051, 9.928, 6.726], [7.605, 8.849, 5.533], [3.442, 2.666, 4.299], [0.056, 7.101, 5.158], [6.698, 3.419, 8.675], [0.94, 8.752, 2.931], [5.697, 6.186, 0.994]], "Ti": [[3.918, 1.844, 7.898], [0.809, 4.501, 3.239], [5.916, 7.27, 3.879], [2.923, 5.58, 5.587], [10.348, 5.566, 9.721], [6.026, 1.947, 4.469], [8.374, 4.34, 3.794], [3.596, 4.96, 8.439], [9.168, 3.066, 10.442], [0.881, 2.145, 7.241], [4.874, 3.08, 1.363]], "Zr": [[5.925, 5.698, 6.489], [8.953, 9.69, 2.823], [2.322, 6.524, 0.632], [1.085, 0.873, 2.386], [1.175, 7.764, 8.383], [2.79, 10.394, 10.482], [1.788, 10.159, 6.194], [3.895, 10.208, 3.421], [9.646, 4.52, 6.839], [4.855, 8.103, 9.644], [9.329, 1.103, 5.225], [1.815, 2.849, 10.22]]}}, "structure_relaxed_by_dft": {"cubic_cell_side_angstrom": 10.877, "positions_angstrom": {"O": [[6.169, 1.868, 0.98], [0.542, 3.815, 6.508], [7.225, 4.48, 7.495], [7.344, 1.516, 5.528], [4.59, 3.133, 3.239], [1.245, 1.061, 0.403], [1.91, 7.813, 2.098], [2.926, 10.494, 1.675], [6.433, 9.914, 5.924], [2.699, 1.293, 3.814], [4.357, 6.412, 4.843], [5.461, 0.522, 3.614], [9.089, 1.465, 9.809], [6.458, 7.486, 5.77], [4.915, 8.519, 3.171], [9.518, 2.147, 7.171], [2.521, 3.299, 8.204], [6.561, 7.113, 10.813], [7.838, 0.274, 2.184], [5.056, 6.126, 8.498], [1.994, 9.66, 8.048], [9.877, 5.032, 2.978], [7.249, 2.791, 3.175], [9.241, 3.364, 4.961], [6.404, 6.232, 2.434], [8.662, 10.668, 7.825], [2.503, 6.234, 7.372], [1.776, 9.706, 3.972], [4.705, 9.88, 10.428], [0.79, 6.806, 10.25], [4.906, 8.705, 7.768], [7.409, 3.698, 10.096], [4.197, 4.601, 6.533], [2.491, 1.193, 6.797], [9.679, 6.175, 5.561], [8.756, 10.036, 4.95], [8.493, 8.526, 1.209], [0.078, 3.98, 10.714], [9.47, 4.144, 8.819], [3.241, 1.197, 9.468], [1.811, 5.113, 1.942], [2.802, 8.203, 9.923], [7.024, 5.066, 4.81], [8.839, 2.638, 1.334], [10.605, 8.035, 3.797], [0.091, 9.748, 1.97], [2.456, 3.941, 4.562], [0.26, 0.612, 6.064], [7.595, 8.311, 3.913], [8.983, 6.418, 10.494], [4.955, 0.433, 7.535], [8.506, 8.344, 6.844], [0.742, 2.806, 2.757], [7.12, 1.935, 8.203], [10.379, 8.803, 8.733], [3.812, 9.886, 5.609], [4.32, 6.973, 0.709], [5.044, 3.364, 8.66], [2.787, 4.956, 10.079], [5.412, 4.644, 0.666], [4.47, 2.311, 5.552], [7.872, 8.666, 9.422], [0.609, 1.821, 8.902], [1.259, 6.104, 4.661], [10.133, 0.705, 3.425], [10.676, 6.122, 7.993], [0.739, 8.173, 6.216], [3.294, 2.68, 0.789]], "Si": [[8.903, 9.107, 8.212], [8.11, 7.744, 10.763], [7.544, 1.808, 1.84], [8.608, 1.327, 8.269], [5.048, 9.917, 6.724], [7.617, 8.851, 5.537], [3.426, 2.663, 4.319], [0.047, 7.109, 5.155], [6.69, 3.426, 8.674], [0.944, 8.746, 2.92], [5.7, 6.174, 0.994]], "Ti": [[3.913, 1.839, 7.883], [0.788, 4.504, 3.244], [5.937, 7.276, 3.878], [2.925, 5.591, 5.581], [10.366, 5.574, 9.701], [6.021, 1.959, 4.515], [8.37, 4.335, 3.775], [3.597, 4.948, 8.439], [9.148, 3.119, 10.478], [0.877, 2.15, 7.224], [4.86, 3.071, 1.388]], "Zr": [[5.924, 5.695, 6.49], [8.971, 9.689, 2.821], [2.325, 6.508, 0.633], [1.091, 0.875, 2.387], [1.192, 7.776, 8.37], [2.813, 10.389, 10.496], [1.777, 10.166, 6.17], [3.905, 10.209, 3.427], [9.636, 4.53, 6.841], [4.874, 8.098, 9.644], [9.328, 1.115, 5.213], [1.816, 2.833, 10.22]]}}, "run_times": ["melt and quench on the learned potential PET-MAD-S 1.6 (with VASP's single points, to correct its pressure), 6 runs (96 to 102 atoms): 5,176 to 7,459 s each on 4 vCPUs (AMD EPYC, Intel Xeon).", "r²SCAN+rVV10 relaxation in VASP, 6 runs (96 to 102 atoms): 293 to 1,981 s each on 16 vCPUs (AMD EPYC, Intel Xeon).", "r²SCAN response to a field in VASP, 4 runs (96 to 102 atoms): 1,771 to 2,439 s each on 16 vCPUs (AMD EPYC, Intel Xeon).", "r²SCAN+rVV10 force constants in VASP, 4 runs (96 to 102 atoms): 723 to 1,022 s each on 16 vCPUs (AMD EPYC, Intel Xeon).", "r²SCAN+rVV10 elastic constants in VASP, 6 runs (96 to 102 atoms): 764 to 1,335 s each on 16 vCPUs (AMD EPYC).", "HSE06 levels in VASP, 4 runs (96 to 102 atoms): 257 to 330 s each on 16 vCPUs (AMD EPYC).", "r²SCAN optical spectrum in VASP, 4 runs (96 to 102 atoms): 712 to 1,220 s each on 16 vCPUs (AMD EPYC, Intel Xeon)."]}